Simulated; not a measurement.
{"formula": "LaMn2Pt3", "space_group": "P6/mmm", "property": "magnetocrystalline anisotropy and orbital moments", "method": {"name": "r²SCAN with spin–orbit coupling, in the projected form, by second variation, summed by tetrahedra", "program": "dft", "known_error": "On 20 ferromagnetic metals in our tests, given their measured structures and orders, it had the measured easy direction for 16 and the anisotropy constant within a factor of two for 10, but another order can reverse its sign. r²SCAN has no unique form for spins that can tilt. On 60 random magnets with small cells, in the DFT code but with smearing, older PAW data and coarser k-meshes, the spin–orbit part in its multicollinear form, which we trust less, differed from the projected form's by a median of 21%, and had the other sign for 6. In the projected form, second variation came within 10% of self-consistent runs for 56 of the 58 of those that had both."}, "notes": ["The anisotropy field is 2K/M, the magnetic hardness is √(K/μ₀M²), and the bound on the energy product is for a coercivity as large as that field.", "With so heavy an element, second variation can be a third off a self-consistent result.", "The anisotropy is for 0 K, and includes the dipolar energy. We haven't tested the orbital moments against measurements.", "The remaining notes are on the crystal's structure and ground state.", "r²SCAN can give a metal moments that are too large, or that the real one lacks, and can choose the wrong order.", "r²SCAN's large moments on Mn made several metals' volumes over 5% too large in our tests."], "structure": {"cell": {"a": 5.572, "c": 4.138}, "sites": [["La", "1a", 0, 0, 0], ["Mn", "2c", "1/3", "2/3", 0], ["Pt", "3g", 0.5, 0, 0.5]], "relaxed_in": "r²SCAN", "starting_structure": "a calculated one from the Alexandria database"}, "values": {"anisotropy_constant_MJ_per_m3": 4.1, "anisotropy_energy_meV_per_magnetic_atom": 1.4, "easy_axis": "c", "direction_is_clear_of_the_k_point_error": true, "anisotropy_field_T": 12, "magnetic_hardness_parameter": 2.58, "bound_on_the_energy_product_kJ_per_m3": 154, "spin_magnetisation_T": 0.88, "orbital_moments_μB": {"spins along c": {"La": -0.033, "Mn": 0.005, "Pt": 0.04}, "spins along a": {"La": -0.007, "Mn": 0.008, "Pt": 0.045}}}, "ground_state": {"method": "r²SCAN", "program": "dft", "energy_above_hull_meV_per_atom": 81, "magnetic_order": "ferromagnetic"}, "notes_on_the_results": {"notes": ["Spin–orbit coupling is added to the collinear state by second variation. In r²SCAN the spin moments within atomic spheres are La −0.11, Mn 3.91, Pt 0.25 μB.", "The easy axis is c. Spins at right angles to it, along a, cost 1.42 meV per magnetic atom more, so K = 4.10 MJ/m³, to within about 0.21 from the k-points and how they are summed.", "In meV per magnetic atom, the energy along a less that along c is made of +1.32 from spin–orbit coupling in second variation with smearing, +0.10 from removing the smearing and +0.00 from the dipolar fields between the atoms (without a sample's shape). Half the change in each element's spin–orbit energy is La −0.16, Mn −0.51, Pt +1.99. That splits what two elements cause together equally between them, and would add up to the first part if second order were exact.", "Orbital moments are means over a site's atoms, projected on orthogonalised (Löwdin) atomic orbitals, in second variation, and positive where parallel to the atom's spin.", "The dipolar part is summed over the spin density of the run without spin–orbit coupling. It leaves out each atom's field on itself, taking an atom to be all the points that lie nearest to it.", "In its projected form, r²SCAN sees the spin density only along the direction that is being tested, so a tilt of the spins away from that direction has no exchange field.", "The finest k-mesh has 11,907 points. The directions' energies are summed on it by tetrahedra, which have no smearing but converge more slowly with the k-mesh. The density, the spin and orbital moments and the elements' shares have a Gaussian smearing of 0.1 eV. The PAW data and the cutoff, of 627 eV, are the defaults of the DFT code."]}, "run_times": {"this_property": ["r²SCAN single point (6 atoms, 441 k-points, spin-polarised): 14 s on 4 vCPUs (Intel Xeon).", "NumPy and SciPy, dipolar sum over the spin density: 4 s on 4 vCPUs (Intel Xeon).", "r²SCAN single point with force-theorem magnetic anisotropy, continued from the converged state, 2 runs (6 atoms, 441 k-points, spin-polarised): 1.8 min (3,528-point k-mesh for the non-self-consistent bands) and 3.2 min (11,907-point k-mesh for the non-self-consistent bands) on 4 vCPUs (Intel Xeon).", "Together these used 21 vCPU-minutes."]}}